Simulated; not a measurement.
{"formula": "CuF2", "space_group": "Pbca", "property": "orbital make-up of the electronic states", "method": {"name": "r²SCAN+U (U = 3 eV on Cu), with Löwdin's projections of the states", "program": "our DFT code", "known_error": "In our tests on eleven compounds of Cr to Ni, VASP's U, which acts on other orbitals than our DFT code's, gave the d states 1 to 9 points more of the valence edge, in one made the lowest empty state another band's, and moved the d states' centre up by up to 0.4 eV and the anion's p down by up to 0.6 in the five where those were compared, while another choice of orbitals often changes a share by 10 to 60% of itself."}, "notes": ["Our DFT code projects the states on free atoms' orbitals, made orthogonal by Löwdin's method, and our own script averages over energy, so counts and shares are approximate.", "A shell's centre is the mean energy of the middle 80% of its filled states, over all its element's atoms, and its marks are the means around their 10% and 90% points. Its count includes its share of the bonds, so a formally empty shell has one too.", "What a shell has below the lowest energy that is counted, as in the 2s bands of N, O and F, is left out, so its count can be short.", "Energies are from the valence-band top, and states are counted down to −12 eV. A shell may have gaps between its marks, so its centre is a mean and needn't be a level. Weight in a distant band can pull a mark far out, and the centre too.", "The U lowers the filled states of the shell that it acts on and raises the empty ones, so these figures depend on its size.", "The shares of the highest filled and the lowest empty state are means over any states that are degenerate with them. Those within 0.3 eV can differ, since a flatter band nearby can outweigh that state.", "The rest of the states lies in shells that aren't named, such as most elements' outer s, or in no orbital, as between the atoms. Most metals' empty p shells aren't projected on, so their neighbours' counts and shares take in part of that weight.", "The remaining notes are on the crystal's structure and ground state.", "In our tests on five chlorides and bromides, the gap in r²SCAN with a U was up to 1.5 eV too narrow. We have tested no fluoride, whose gap may be several eV too narrow.", "r²SCAN+U can choose the wrong magnetic order, or give one to a crystal that really has none.", "With a U, an order of the d orbitals can distort a crystal far more than it really does."], "caution": "The crystal's structure or ground state is in some doubt; see the notes after the results.", "structure": {"cell": {"a": 4.697, "b": 5.061, "c": 5.469}, "sites": [["Cu", "4a", 0, 0, 0], ["F", "8c", 0.1734, 0.185, 0.3773]], "relaxed_in": "r²SCAN+U (U = 3 eV on Cu)", "starting_structure": "a calculated one from the Open Quantum Materials Database"}, "values": {"filled_shells": {"Cu 3d": {"electrons_per_atom": 9.1, "centre_eV": -2.62, "lower_mark_eV": -5.2, "upper_mark_eV": -0.8}, "F 2p": {"electrons_per_atom": 5.7, "centre_eV": -2.92, "lower_mark_eV": -5.2, "upper_mark_eV": -0.9}}, "shares_within_0.3_eV_of_the_valence_band_top_percent": {"Cu 3d": 51, "F 2p": 47, "the rest": 2}, "shares_within_0.3_eV_of_the_conduction_band_bottom_percent": {"Cu 3d": 78, "F 2p": 19, "the rest": 3}, "shares_of_the_highest_filled_state_percent": {"Cu 3d": 49, "F 2p": 48, "the rest": 2}, "shares_of_the_lowest_empty_state_percent": {"Cu 3d": 79, "F 2p": 16, "the rest": 5}}, "ground_state": {"method": "r²SCAN+U", "program": "our DFT code", "energy_above_hull_meV_per_atom": 15, "magnetic_order": "antiferromagnetic"}, "notes_on_the_results": {"notes": ["The remaining notes are on the crystal's structure and ground state.", "The crystal's relaxation began in space group Pa-3 with 12 atoms in the primitive cell, and didn't keep that symmetry.", "The crystal lies 15 meV per atom above another structure of this formula, a measured one (COD 1533167) in space group P2_1/c.", "The electrons with a U may settle in several states, and this is the lowest that a search found in this cell."]}, "run_times": {"this_property": ["Our DFT code, r²SCAN+U single point with density of states (12 atoms, 150 k-points, 1,320-point k-mesh for the density of states, spin-polarised): 49 s on 16 vCPUs (Intel Xeon)."]}}